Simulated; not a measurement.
{"material": "amorphous Hf₅₈Al₄₂ oxynitride with 43% N", "family": "amorphous high-κ oxides", "design": {"base": "Hf", "second": "Al", "second_percent": 42, "third": null, "third_percent": 0, "fourth": null, "fourth_percent": 0, "nitrogen": 43}, "nominal_atomic_percent": {"Al": 16.98, "Hf": 23.45, "N": 25.61, "O": 33.95}, "method": "One cell of this glass, which learned potentials quenched from the melt and DFT then relaxed. One cell's values scatter about the glass's. Springs kept the hot anions from pairing. So fast a quench leaves more disorder than a real glass has, and the composition may really crystallise or unmix. VASP then calculated the cells in r²SCAN+rVV10 at one k-point, without spin. A cell counts as relaxed if no force is over 0.15 eV/Å. A learned potential proposes how the ions follow a strain or a field, and directions in which it slides are pinned. That can leave one cell's modulus a fifth too high. The moduli are Voigt's averages, an upper bound. Neighbours are counted within 1.32 times the cation's usual distance to its three nearest anions, and their means are over the cations. The mean bond length averages each kind of bond's median. The formation energy is from the elements' crystals and molecules, whose runs had their own cutoff and k-meshes, with no correction. The electrons' responses are plain r²SCAN's. The spectrum is of independent electrons on a finer mesh, with the empty bands raised by HSE06's shift. Tauc's line is fitted where α is 30,000 to 200,000 per cm, and no gap is given where it ends well below the cells' lowest transitions. The index is at 633 nm, from ε∞ in a finite field, with that spectrum's dispersion.", "check_against_measurements": {"summary": "Against measurements on dense films and bulk glasses of oxides and oxynitrides, this method's mean error, and its root-mean-square error in a change, were: density 1% low and 5% (45 cases); Young's modulus 18% low and 21% (29 cases); index 1% high and 3% (34 cases); dielectric constant κ 3% low and 37% (76 cases); Tauc gap 13% low and 23% (31 cases, and 1 with no value). Over amorphous materials of all sorts, they were 1% high and 2% for 50 bond lengths, and 1% high and 13% for 53 coordination numbers. No formation energy or thermal conductivity was compared.", "properties": {"density": {"bar": "met", "least_change_taken_as_resolved": "12%"}, "Young's modulus": {"bar": "missed, with an error in a change of 21% (23% among films), against a bar of 11% and 64% for predicting no change", "least_change_taken_as_resolved": "26%"}, "refractive index": {"bar": "missed, with an error in a change of 4.1% among films, against a bar of 3.5% and 19% for predicting no change", "least_change_taken_as_resolved": "7%"}, "dielectric constant κ": {"bar": "missed, with an error in a change of 37% (45% among films), against a bar of 15% and 90% for predicting no change", "least_change_taken_as_resolved": "57%"}, "Tauc gap": {"bar": "missed, with an error in a change of 23%, against a bar of 9% and 39% for predicting no change", "least_change_taken_as_resolved": "26%"}, "mean bond length": {"bar": "missed, with an error in a change of 2.7% among films, against a bar of 2% and 22% for predicting no change", "least_change_taken_as_resolved": "4%"}, "mean coordination number": {"bar": "missed, with an error in a change of 13% (15% among films), against a bar of 10% and 69% for predicting no change", "least_change_taken_as_resolved": "17%"}}}, "atoms_in_the_cell": {"Al": 17, "Hf": 23, "N": 25, "O": 34}, "density_g_per_cm3": 7.512, "youngs_modulus_gpa": 156.548, "mean_coordination": 5.175, "mean_bond_length_angstrom": 2.037, "formation_energy_ev_per_atom": -2.605, "static_dielectric_constant": 17.295, "refractive_index": 2.213, "tauc_gap_ev": 3.796, "bulk_modulus_gpa": 135.694, "shear_modulus_gpa": 59.855, "electronic_dielectric_constant": 4.672, "hse06_gap_between_levels_at_gamma_ev": 3.883, "failures": [], "structure_from_the_learned_potential": {"cubic_cell_side_angstrom": 10.657, "positions_angstrom": {"Al": [[8.017, 4.531, 1.69], [2.795, 5.047, 0.097], [7.75, 10.6, 7.684], [0.921, 0.731, 3.64], [6.875, 2.965, 10.164], [3.674, 8.044, 6.379], [5.123, 2.065, 7.519], [1.482, 6.93, 8.151], [0.037, 9.397, 6.254], [5.075, 3.38, 1.741], [6.901, 6.852, 3.571], [5.898, 9.023, 8.454], [8.288, 0.418, 0.308], [2.542, 0.274, 5.825], [5.392, 5.717, 0.674], [1.63, 4.185, 2.796], [2.039, 6.019, 5.371]], "Hf": [[9.988, 1.589, 9.031], [9.335, 8.373, 9.071], [3.69, 8.102, 0.03], [4.689, 0.61, 10.162], [5.562, 10.175, 4.373], [7.608, 3.851, 7.379], [1.568, 8.532, 3.222], [3.493, 2.997, 5.068], [4.236, 5.252, 8.064], [6.541, 7.139, 6.359], [9.43, 5.389, 4.63], [6.291, 8.959, 1.51], [6.987, 2.562, 4.375], [1.588, 9.827, 8.714], [9.798, 4.947, 9.476], [10.227, 2.258, 6.115], [2.155, 2.602, 8.121], [3.723, 1.144, 2.582], [0.956, 0.139, 0.758], [4.001, 6.379, 3.319], [8.71, 10.041, 3.597], [10.046, 2.654, 2.177], [0.447, 7.096, 0.772]], "N": [[2.797, 6.342, 7.023], [0.287, 9.125, 10.433], [2.734, 4.772, 4.151], [5.003, 10.183, 2.381], [4.259, 2.025, 0.837], [1.538, 2.24, 2.564], [5.654, 7.04, 1.884], [9.823, 1.374, 0.545], [1.26, 1.123, 9.502], [2.79, 7.613, 4.605], [6.476, 4.237, 0.758], [4.2, 6.138, 10.032], [5.506, 9.222, 10.24], [3.839, 3.457, 6.963], [0.12, 3.195, 7.97], [3.951, 0.786, 4.812], [7.274, 0.595, 4.426], [1.718, 1.986, 5.903], [7.581, 8.697, 7.721], [5.487, 6.343, 4.64], [0.252, 8.259, 7.699], [8.68, 3.683, 5.545], [5.102, 2.799, 3.468], [2.531, 7.649, 1.639], [9.322, 6.792, 10.329]], "O": [[0.137, 0.203, 7.307], [8.098, 3.005, 2.668], [6.788, 1.29, 0.027], [8.653, 10.492, 9.299], [9.382, 9.235, 5.194], [6.004, 0.253, 7.979], [10.647, 7.424, 2.657], [5.256, 8.77, 5.724], [8.073, 6.792, 5.155], [4.003, 4.812, 1.604], [8.419, 3.205, 9.294], [9.495, 4.18, 0.803], [2.468, 8.03, 9.157], [3.781, 1.25, 8.444], [6.175, 5.362, 7.314], [2.959, 10.146, 10.512], [8.108, 9.845, 1.488], [1.024, 5.855, 9.496], [10.585, 4.309, 3.323], [8.107, 5.749, 2.893], [2.917, 3.977, 9.365], [10.559, 10.217, 2.614], [5.918, 3.112, 8.731], [7.118, 8.664, 3.514], [6.253, 2.613, 6.249], [0.33, 5.999, 5.592], [2.215, 10.413, 2.533], [1.228, 10.052, 4.932], [4.925, 7.677, 7.789], [9.989, 1.471, 4.121], [1.451, 5.085, 1.246], [2.829, 9.602, 6.989], [8.611, 1.451, 7.234], [8.762, 5.427, 7.897]]}}, "structure_relaxed_by_dft": {"cubic_cell_side_angstrom": 10.646, "positions_angstrom": {"Al": [[8.012, 4.539, 1.682], [2.787, 5.041, 0.094], [7.726, 10.604, 7.703], [0.932, 0.726, 3.623], [6.863, 2.955, 10.164], [3.672, 8.019, 6.368], [5.094, 2.074, 7.5], [1.486, 6.927, 8.16], [0.038, 9.391, 6.235], [5.071, 3.382, 1.728], [6.882, 6.848, 3.572], [5.876, 8.997, 8.431], [8.297, 0.413, 0.318], [2.568, 0.273, 5.821], [5.371, 5.723, 0.681], [1.624, 4.176, 2.797], [2.028, 6.015, 5.377]], "Hf": [[9.965, 1.591, 9.03], [9.328, 8.375, 9.049], [3.679, 8.117, 0.045], [4.712, 0.617, 10.104], [5.575, 10.141, 4.389], [7.602, 3.804, 7.371], [1.547, 8.529, 3.236], [3.489, 3.003, 5.059], [4.238, 5.266, 8.067], [6.552, 7.1, 6.379], [9.413, 5.39, 4.626], [6.293, 8.95, 1.51], [6.986, 2.556, 4.362], [1.598, 9.829, 8.686], [9.772, 4.935, 9.433], [10.213, 2.223, 6.107], [2.141, 2.622, 8.102], [3.753, 1.136, 2.574], [0.985, 0.135, 0.751], [3.988, 6.369, 3.319], [8.719, 10.03, 3.572], [10.035, 2.662, 2.171], [0.422, 7.062, 0.78]], "N": [[2.793, 6.339, 7.019], [0.29, 9.114, 10.416], [2.717, 4.768, 4.158], [4.988, 10.138, 2.399], [4.277, 2.019, 0.816], [1.548, 2.238, 2.575], [5.636, 7.035, 1.9], [9.829, 1.373, 0.546], [1.257, 1.127, 9.472], [2.783, 7.604, 4.611], [6.468, 4.249, 0.751], [4.176, 6.147, 10.034], [5.512, 9.21, 10.228], [3.84, 3.472, 6.952], [0.097, 3.207, 7.959], [3.974, 0.793, 4.801], [7.278, 0.593, 4.405], [1.73, 1.981, 5.911], [7.57, 8.702, 7.705], [5.463, 6.353, 4.657], [0.265, 8.263, 7.689], [8.667, 3.658, 5.526], [5.09, 2.811, 3.455], [2.503, 7.652, 1.645], [9.298, 6.797, 10.306]], "O": [[0.089, 0.221, 7.277], [8.089, 3.012, 2.66], [6.802, 1.281, 0.036], [8.645, 10.481, 9.294], [9.405, 9.19, 5.146], [5.98, 0.257, 8.014], [10.622, 7.409, 2.672], [5.262, 8.757, 5.756], [8.053, 6.782, 5.143], [4.001, 4.818, 1.609], [8.404, 3.223, 9.299], [9.495, 4.194, 0.795], [2.471, 8.037, 9.149], [3.752, 1.247, 8.406], [6.164, 5.322, 7.313], [2.967, 10.153, 10.485], [8.121, 9.817, 1.482], [1.023, 5.853, 9.505], [10.569, 4.316, 3.322], [8.091, 5.753, 2.891], [2.924, 3.993, 9.339], [10.568, 10.201, 2.596], [5.906, 3.071, 8.731], [7.108, 8.658, 3.513], [6.234, 2.593, 6.23], [0.324, 5.982, 5.598], [2.23, 10.398, 2.535], [1.241, 10.058, 4.93], [4.929, 7.617, 7.791], [9.979, 1.448, 4.11], [1.45, 5.072, 1.251], [2.831, 9.578, 6.973], [8.567, 1.483, 7.252], [8.731, 5.421, 7.855]]}}, "run_times": ["melt and quench on the learned potential PET-MAD-S 1.6 (with VASP's single points, to correct its pressure), 6 runs (99 to 104 atoms): 4,081 to 8,728 s each on 4 vCPUs (AMD EPYC, Intel Xeon).", "r²SCAN+rVV10 relaxation in VASP, 6 runs (99 to 104 atoms): 301 to 1,185 s each on 16 vCPUs (AMD EPYC, Intel Xeon).", "r²SCAN response to a field in VASP, 4 runs (99 to 104 atoms): 1,291 to 1,638 s each on 16 vCPUs (AMD EPYC, Intel Xeon).", "r²SCAN+rVV10 force constants in VASP, 4 runs (99 to 104 atoms): 636 to 917 s each on 16 vCPUs (AMD EPYC).", "r²SCAN+rVV10 elastic constants in VASP, 6 runs (99 to 104 atoms): 848 to 1,551 s each on 16 vCPUs (AMD EPYC, Intel Xeon).", "HSE06 levels in VASP, 4 runs (99 to 104 atoms): 133 to 268 s each on 16 vCPUs (AMD EPYC, Intel Xeon).", "r²SCAN optical spectrum in VASP, 4 runs (99 to 104 atoms): 584 to 886 s each on 16 vCPUs (AMD EPYC, Intel Xeon)."]}